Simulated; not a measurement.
{"subject": "Diffusion of one Co adatom on Al(111) with Mg in a quarter of its top layer", "series": ["Adatoms on Al(111) with Mg in a quarter of its top layer, in which the adatom changes", "Co adatoms on Al(111), with a solute in a quarter of its top layer, in which the solute changes"], "substrate": "The cell has Al₆₀Mg₄ and one adatom, in 11.28 × 11.28 Å at 60°, and is 22.4 Å high. It was cut from the fcc crystal (a = 3.990 Å in r²SCAN+rVV10), with close-packed rows along x, and its lowest 32 atoms are held. The added element's arrangement is a chosen model, p(2×2), and wasn't compared with others, such as mixed, clustered or misfitted ones. The clean slab was relaxed in each semilocal method, also from one random shake, which found nothing lower by over 0.02 eV. The lowest site's slab was also relaxed without its adatom. That found nothing lower in r²SCAN+rVV10, PBEsol and RPBE. No other reconstruction was tried, whatever the real face does.", "method": {"r²SCAN+rVV10": "Plane-wave PAW in the DFT code, with a cutoff of 510 eV (the middle of a smooth one), 3 × 3 k-points centred on Γ, Gaussian smearing of 0.15 eV extrapolated to zero, and a dipole correction. Spin is collinear, with a free moment. Each site and saddle is converged to 0.03 eV/Å on DFT's own forces, and each saddle's DFT curvature along its path is negative or nearly zero, unless a doubt says otherwise. Forces had an SCF tolerance of 1e-6 eV an atom, which is looser than the default. Each energy had the default, and the program's search for lower electronic states.", "PBEsol": "Converged in the same way at its own lattice constant (+0.6%), with a cutoff of 420 eV. It had a search of its own, from r²SCAN+rVV10's paths.", "RPBE": "Converged in the same way at its own lattice constant (+1.9%), with a cutoff of 420 eV. It had a search of its own, from r²SCAN+rVV10's paths.", "search": "The learned potential PET-OMat-S v1.0.0, corrected to this case's 44 r²SCAN+rVV10 points, proposed the structures. From 9 unlike places it found 2 sites and traced 1 path between sites, and 4 exchanges with one surface atom, of which DFT followed the lowest if it came within about 0.6 eV of the hops. Every energy here is DFT's, but which sites a saddle joins, and the stability of each point in other directions, rest on that corrected potential.", "left_out": "The energies have no zero-point or thermal part, and no spin–orbit coupling. The cell is neutral, and the surface has no defects but those named."}, "known_errors": ["No measurement on a strained, capped, alloyed or partly covered metal was compared. Against 87 measured barriers on flat faces, mostly of metals, r²SCAN+rVV10's median error is 26% (0.08 eV), more often too high than too low, which misses our mark of 20%. Between cases that share an adatom or a substrate and differ by over 0.1 eV, it has the right order in 169 of 186 pairs, with a mean error of 47% of the mean difference. The measurements have errors too, and those of different laboratories sometimes differ severalfold. On the 67 that all three have, the median errors are 25% in r²SCAN+rVV10, 26% in PBEsol and 19% in RPBE.", "Against 26 measured adsorption energies of metal atoms, nearly all on metals, r²SCAN+rVV10's median error is 26% (0.53 eV; always guessing the measured median gives 15%), and it binds too strongly in 21. That misses our mark of 10%.", "A harder search from other starts, begun on another potential, was made for 24 random cases of this sort. It changed none of 31 barriers by over 0.03 eV, and 2 more had a value in only one of the searches. Rearranged structures are only met by chance, and it met one over 0.1 eV below the usual search's lowest in 1 of those cases. In one its lowest site was 1.6 eV (20%) higher.", "In 15 random cases on flat metals, two more layers with a finer k-mesh and more vacuum changed barriers by a mean of 0.01 eV (2% of their mean size) and at most 0.03 eV, and adsorption energies by a mean of 0.04 eV (1% or less of their mean size) and at most 0.14 eV. In 1 case the larger cell gave no barrier. In one more the two cells' lowest sites were unlike structures, 2.8 eV apart.", "In 11 random cases on flat metals, a wider cell changed barriers by a mean of 0.01 eV (3% of their mean size) and at most 0.07 eV, and adsorption energies by a mean of 0.04 eV (1% of their mean size) and at most 0.11 eV. In one more the two cells' lowest sites were unlike structures, 1.1 eV apart."], "meanings": "An adsorption energy is from the clean slab and the free atom, and is negative where the atom binds. A barrier for hopping is the highest saddle on the lowest route that was found from the adatom's lowest site to a copy of it, less that site's energy. A structure counts as rearranged, and not as a site, if an atom of the slab has left its place, or if the adatom lies over 2 Å below where it would touch the slab from above (by covalent radii). In an exchange the adatom takes a surface atom's place, and that atom becomes the adatom. Its barrier also counts from the lowest site.", "doubts": ["Some of these results are doubtful; see the notes after them."], "energies_eV": {"barrier for hopping, in the easiest direction": {"r²SCAN+rVV10": 0.901, "PBEsol": 0.996, "RPBE": 0.917}, "barrier for exchange with a surface atom": {"r²SCAN+rVV10": 0.328, "PBEsol": 0.046, "RPBE": 0.023}, "adsorption energy": {"r²SCAN+rVV10": -3.484, "PBEsol": -4.593, "RPBE": -3.331}, "energy after an exchange, from the adatom's lowest site": {"r²SCAN+rVV10": -1.197}, "adsorption energy in the rearranged structure": {"r²SCAN+rVV10": -4.823}}, "agreement_between_methods": ["The barrier for hopping spans 0.095 eV among these 3 methods, or 10% of their mean size.", "The adsorption energy spans 1.262 eV among these 3 methods, or 33% of their mean size.", "Of the easiest hop and exchange, exchange is lower in r²SCAN+rVV10, PBEsol and RPBE.", "They agree on the sign of each energy that more than one of them gives."], "rates_per_second": {"about": "At 25, 100, 250 and 400 °C, for crossing one copy of that saddle from the site that its barrier counts from, by transition-state theory with no tunnelling or recrossing. Every method takes r²SCAN+rVV10's prefactors, which treat the adatom alone, on a held slab, as a quantum harmonic oscillator. The prefactors haven't been checked against measurements, and an error of 0.1 eV in a barrier changes a rate 49-fold at 25 °C and 5.6-fold at 400 °C.", "hopping, in the easiest direction": {"prefactor": "4.7e12, 4.6e12, 4.6e12, 4.6e12 (from vibrations of 4.2, 4.2 and 5.1 THz at the site, and 3.7 and 5.3 THz across the saddle)", "r²SCAN+rVV10": "2.7e-3, 3.1e0, 9.6e3, 8.2e5", "PBEsol": "6.8e-5, 1.6e-1, 1.2e3, 1.6e5", "RPBE": "1.5e-3, 1.9e0, 6.7e3, 6.2e5", "fastest_over_slowest": "40, 19, 8.2, 5.1"}, "exchange with a surface atom": {"prefactor": "4.7e12, 4.6e12, 4.6e12, 4.6e12 (assumed to be that for hopping in the easiest direction, so these rates may be tenfold off or more)", "note": "The barrier is under 3 kT from 25 °C in PBEsol and RPBE. The motion is then no longer by separate hops, and the rate is only a scale.", "r²SCAN+rVV10": "1.3e7, 1.7e8, 3.2e9, 1.6e10", "PBEsol": "7.8e11, 1.1e12, 1.7e12, 2.1e12", "RPBE": "1.9e12, 2.3e12, 2.8e12, 3.1e12", "fastest_over_slowest": "1.4e5, 1.3e4, 8.7e2, 1.9e2"}}, "routes_in_r²SCAN+rVV10": {"barrier for hopping, in the easiest direction": "Routes of this height span the whole plane. On the corrected potential one of them has 2 moves, of 3.3 and 3.3 Å, and advances by (-2.8, -4.9) Å.", "barrier for exchange with a surface atom": "On the corrected potential the Al atom that is pushed out ends 2.5 Å from where the adatom was."}, "sites_and_saddles_in_r²SCAN+rVV10": {"lowest site": {"place": "an hcp hollow (above an atom of the second layer)", "nearest_neighbours_A": "3 Al at 2.35", "height_over_the_clean_slab's_outermost_atom_A": 1.21, "most_displaced_atom_of_the_slab": "Mg, by 0.22 Å", "adatom's_Hirshfeld_moment_muB": 1.84, "cell's_moment_muB": 1.72, "change_in_the_work_function_eV": -0.05, "atoms_around_the_adatom_A": "Co 0.00 0.00 0.00; Al 1.50 0.87 -1.59; Al 0.00 -1.73 -1.59; Al -1.50 0.87 -1.59; Mg 2.77 -1.60 -1.00; Mg -2.77 -1.60 -1.00; Mg 0.00 3.20 -1.00; Al 0.00 0.00 -3.85"}, "saddle of the hop": {"energy_over_the_lowest_site_eV": 0.901, "place": "0.4 Å from a bridge", "nearest_neighbours_A": "1 Al at 2.30, 1 Mg at 2.51, 1 Al at 2.73", "height_over_the_clean_slab's_outermost_atom_A": 1.45, "most_displaced_atom_of_the_slab": "Al, by 0.32 Å", "adatom's_Hirshfeld_moment_muB": 1.97, "cell's_moment_muB": 1.88, "change_in_the_work_function_eV": 0.0, "adatom's_rough_share_of_the_motion_along_the_path": 0.85, "atoms_around_the_adatom_A": "Co 0.00 0.00 0.00; Al -1.10 -0.10 -2.01; Mg 1.97 -0.07 -1.56; Al 0.41 2.24 -1.50; Al 0.40 -2.38 -1.51; Al -2.39 2.37 -1.76; Al -2.44 -2.54 -1.79; Mg -3.81 -0.08 -1.35"}, "saddle of the exchange": {"energy_over_the_lowest_site_eV": 0.328, "nearest_neighbours_A": "1 Al at 2.22, 2 Al at 2.23, 1 Al at 2.39", "height_over_the_clean_slab's_outermost_atom_A": 0.65, "most_displaced_atom_of_the_slab": "Al, by 1.08 Å, with its neighbours 1 Co at 2.22, 2 Al at 2.58, 2 Mg at 2.79 Å", "adatom's_Hirshfeld_moment_muB": 0.61, "cell's_moment_muB": 0.49, "change_in_the_work_function_eV": 0.14, "adatom's_rough_share_of_the_motion_along_the_path": 0.02, "atoms_around_the_adatom_A": "Co 0.00 0.00 0.00; Al 0.00 -2.22 -0.12; Al -1.79 1.10 -0.74; Al 1.79 1.10 -0.74; Al 0.00 -0.16 -2.39; Mg -2.66 -1.53 -0.58; Mg 2.66 -1.53 -0.58; Mg 0.00 3.21 -0.51"}, "end of the exchange": {"energy_over_the_lowest_site_eV": -1.197, "nearest_neighbours_A": "1 Al at 2.34, 1 Al at 2.41, 2 Al at 2.49, 2 Al at 2.55, 2 Mg at 2.82", "height_over_the_clean_slab's_outermost_atom_A": -0.77, "most_displaced_atom_of_the_slab": "Al, by 1.87 Å, with its neighbours 1 Co at 2.34, 2 Al at 2.72 Å", "place": "in the place of the atom that it pushed out", "adatom's_Hirshfeld_moment_muB": 0.37, "cell's_moment_muB": 0.48, "change_in_the_work_function_eV": 0.17, "atoms_around_the_adatom_A": "Co 0.00 0.00 0.00; Al 0.00 -1.04 2.10; Al 0.00 1.42 -1.95; Al 1.38 -0.99 -1.82; Al -1.38 -0.99 -1.82; Al 1.35 2.13 0.33; Al -1.35 2.13 0.33; Mg 2.69 -0.25 0.80; Mg -2.69 -0.26 0.80; Al 1.37 -2.68 0.42; Al -1.38 -2.68 0.42; Al 2.84 1.41 -1.91; Al -2.84 1.41 -1.91; Al 0.00 -3.51 -1.88"}, "other site 1": {"energy_over_the_lowest_site_eV": 0.203, "place": "an fcc hollow (above no atom of the second layer)", "nearest_neighbours_A": "3 Al at 2.38", "height_over_the_clean_slab's_outermost_atom_A": 1.29, "most_displaced_atom_of_the_slab": "Mg, by 0.20 Å", "adatom's_Hirshfeld_moment_muB": 1.9, "cell's_moment_muB": 1.85, "change_in_the_work_function_eV": -0.05, "atoms_around_the_adatom_A": "Co 0.00 0.00 0.00; Al 0.00 1.72 -1.65; Al 1.49 -0.86 -1.65; Al -1.49 -0.86 -1.64; Mg 2.77 1.60 -1.10; Mg -2.78 1.60 -1.10; Mg 0.00 -3.21 -1.10"}, "rearranged structure": {"energy_over_the_lowest_site_eV": -1.34, "place": "beneath the surface", "nearest_neighbours_A": "5 Al at 2.33, 1 Al at 2.58, 1 Al at 2.85, 2 Mg at 2.87", "height_over_the_clean_slab's_outermost_atom_A": -0.93, "most_displaced_atom_of_the_slab": "Al, by 1.33 Å, with its neighbours 1 Co at 2.33, 2 Al at 2.60, 2 Mg at 2.84 Å", "adatom's_Hirshfeld_moment_muB": 0.0, "change_in_the_work_function_eV": 0.06, "atoms_around_the_adatom_A": "Co 0.00 0.00 0.00; Al 2.19 -0.46 0.63; Al 0.69 2.13 0.63; Al -1.40 -0.81 1.68; Al 0.72 -1.32 -1.79; Al -0.78 1.28 -1.79; Al -1.97 -1.14 -1.22; Al 2.01 1.16 -1.66; Mg 0.52 -2.71 0.79; Mg -2.08 1.81 0.79; Al -3.82 -0.44 0.81; Al -2.29 -3.09 0.81; Al 0.67 0.39 -4.00; Al 3.54 -1.26 -1.73; Al 0.68 3.70 -1.73; Al -3.58 1.18 -1.72; Al -0.77 -3.69 -1.72; Mg 3.53 2.04 0.97"}}, "in_the_other_searches": {"PBEsol": {"lowest site": {"nearest_neighbours_A": "3 Al at 2.21, 1 Al at 2.42", "size_of_the_adatom's_moment_muB": 0.0}, "saddle of the easiest hop": {"nearest_neighbours_A": "1 Al at 2.15, 1 Al at 2.38, 1 Mg at 2.48, 1 Al at 2.53", "size_of_the_adatom's_moment_muB": 0.0}}, "RPBE": {"lowest site": {"place": "an hcp hollow (above an atom of the second layer)", "nearest_neighbours_A": "3 Al at 2.29", "size_of_the_adatom's_moment_muB": 0.79}, "saddle of the easiest hop": {"place": "0.6 Å from a bridge", "nearest_neighbours_A": "1 Al at 2.23, 1 Al at 2.45, 1 Mg at 2.50", "size_of_the_adatom's_moment_muB": 1.15}}}, "clean_surface": {"work_function_eV": {"r²SCAN+rVV10": 3.83, "PBEsol": 3.79, "RPBE": 3.63}}, "free_atom": {"moment_muB": {"r²SCAN+rVV10": 3.0, "PBEsol": 3.0, "RPBE": 3.0}}, "notes_on_the_results": {"doubts": ["The search met a structure in which the atom has gone beneath the surface, or displaced or reacted with its atoms, and which is 1.34 eV lower in r²SCAN+rVV10, 1.50 eV lower in PBEsol and 1.13 eV lower in RPBE. So any barriers are those of a metastable adatom, and the barrier to that structure, which wasn't calculated, may be lower.", "The methods give the adatom unlike spins at its lowest site, with 1.8 μB in r²SCAN+rVV10, 0.0 μB in PBEsol and 0.8 μB in RPBE."]}, "run_times": ["r²SCAN+rVV10 relaxation of a bulk metal in the DFT code (1 atoms): 7 s on 8 vCPUs (AMD EPYC).", "r²SCAN+rVV10 relaxation of a clean slab (64 atoms): 81 s on 16 vCPUs (AMD EPYC).", "search for sites and paths on the learned potential PET-OMat-S v1.0.0 (65 atoms): 295 s on 8 vCPUs (AMD EPYC).", "r²SCAN+rVV10 single points that steer the search in the DFT code, 13 runs (65 atoms): 10 to 26 s each on one H100.", "search for sites and paths on the learned potential PET-OMat-S v1.0.0, corrected to the DFT points so far, 14 runs (65 atoms): 240 to 585 s each on 8 vCPUs (AMD EPYC, Intel Xeon).", "r²SCAN+rVV10 points that settle a minimum, and its search for lower states, in the DFT code, 5 runs (65 atoms): 28 to 64 s each on one H100.", "r²SCAN+rVV10 points that settle a saddle, and its search for lower states, in the DFT code, 3 runs (65 atoms): 34 to 80 s each on one H100.", "r²SCAN+rVV10 single point of a clean slab, with the search for lower states, in the DFT code, 2 runs (64 atoms): 15 to 16 s each on one H100.", "r²SCAN+rVV10 states of a free atom in the DFT code (1 atoms): 152 s on 8 vCPUs (AMD EPYC).", "r²SCAN+rVV10 single points for the adatom's vibrations in the DFT code, 2 runs (65 atoms): 28 to 36 s each on one H100.", "PBEsol relaxation of a bulk metal in the DFT code (1 atoms): 5 s on 8 vCPUs (AMD EPYC).", "PBEsol relaxation of a clean slab, 3 runs (64 atoms): 17 to 44 s each on one H100.", "PBEsol single point of a clean slab, with the search for lower states, in the DFT code, 2 runs (64 atoms): 12 to 17 s each on one H100.", "PBEsol states of a free atom in the DFT code (1 atoms): 26 s on 8 vCPUs (AMD EPYC).", "PBEsol points that settle a minimum, and its search for lower states, in the DFT code, 6 runs (65 atoms): 25 to 56 s each on one H100.", "PBEsol points that settle a saddle, and its search for lower states, in the DFT code, 5 runs (65 atoms): 23 to 59 s each on one H100.", "PBEsol single points that steer the search in the DFT code, 7 runs (65 atoms): 11 to 17 s each on one H100.", "RPBE relaxation of a bulk metal in the DFT code (1 atoms): 6 s on 8 vCPUs (AMD EPYC).", "RPBE relaxation of a clean slab, 3 runs (64 atoms): 11 to 21 s each on one H100.", "RPBE single point of a clean slab, with the search for lower states, in the DFT code, 2 runs (64 atoms): 13 to 15 s each on one H100.", "RPBE states of a free atom in the DFT code (1 atoms): 30 s on 8 vCPUs (AMD EPYC).", "RPBE points that settle a minimum, and its search for lower states, in the DFT code, 7 runs (65 atoms): 24 to 45 s each on one H100.", "RPBE points that settle a saddle, and its search for lower states, in the DFT code, 4 runs (65 atoms): 23 to 64 s each on one H100.", "RPBE single points that steer the search in the DFT code, 6 runs (65 atoms): 10 to 21 s each on one H100.", "r²SCAN+rVV10 relaxation of a clean slab (64 atoms): 13 s on one H100."]}